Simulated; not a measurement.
{"formula": "RbLiMnTe2", "space_group": "I-4m2", "property": "electric field gradients and quadrupole couplings", "method": {"name": "r²SCAN+rVV10", "program": "dft", "known_error": "In our tests on 74 crystals, none a known magnet or with a U, 83 quadrupole couplings lay typically 10% from the measured ones, but small ones can be far off, and in four salts with nearly degenerate d orbitals Fe's Mössbauer splittings were mostly 1.6 to 3 times too large."}, "notes": ["The gradients are for atoms at rest. Vzz is the tensor's principal value of largest size. A coupling is the size of eQVzz/h, for the isotope's tabulated quadrupole moment Q (Stone, IAEA, INDC(NDS)-0833, 2021).", "Spin–orbit coupling is left out, which can move the gradients at and beside Te. In our tests it moved some heavy elements' by next to nothing, and Bi's in Bi₂Se₃ by over half.", "The gradients are those of the magnetic state, whose order, uneven filling of the orbitals or slight distortion can give a site a gradient or an asymmetry that the structure's symmetry forbids. Where it makes a site's atoms differ, the largest is given. An NQR line leaves out the hyperfine field of that order, which would split it.", "The remaining notes are on the crystal's structure and ground state.", "Without a U, the gap in r²SCAN+rVV10 of a compound with moments on an open d shell can be several times too narrow.", "r²SCAN+rVV10 can choose the wrong magnetic order, or give one to a crystal that really has none."], "caution": "Some of these results are doubtful; see the notes after them.", "values": {"sites": {"Rb": {"Vzz_1e21_V_per_m2": -0.5, "asymmetry": 0.0, "isotope": "87Rb", "quadrupole_coupling_size_MHz": 1.62, "highest_NQR_line_MHz": 0.81}, "Li": {"Vzz_1e21_V_per_m2": 0.0}, "Mn": {"Vzz_1e21_V_per_m2": 0.97, "asymmetry": 0.0, "Vzz_axis": "along c", "isotope": "55Mn", "quadrupole_coupling_size_MHz": 7.76, "highest_NQR_line_MHz": 2.33}, "Te": {"Vzz_1e21_V_per_m2": 10.1, "asymmetry": 0.84}}}, "structure": {"cell": {"a": 4.481, "c": 14.982}, "sites": [["Rb", "2a", 0, 0, 0], ["Li", "2c", 0, 0.5, 0.25], ["Mn", "2d", 0, 0.5, 0.75], ["Te", "4e", 0, 0, 0.3563]], "relaxed_in": "r²SCAN+rVV10", "starting_structure": "a calculated one, made by putting other elements into a structure from the Materials Project or the Crystallography Open Database and relaxing it with the learned potential PET-OMat"}, "ground_state": {"method": "r²SCAN+rVV10", "program": "dft", "energy_above_hull_meV_per_atom": 0, "magnetic_order": "antiferromagnetic"}, "notes_on_the_results": {"notes": ["By Löwdin's projections, Mn's d orbitals hold 5.42 electrons, and dxy + dx²−y² − (dxz + dyz)/2 − dz² is +0.02, with z along the axis of Vzz. These counts move charge from anions to cations, so they compare only between sites with like neighbours, and to about 0.03 electron. A positive imbalance makes Vzz more positive, but uneven p orbitals, which aren't counted, often outweigh it.", "At Li, Vzz is under 0.005 in size, and is counted as zero.", "Where the asymmetry is near 1, Vzz's sign and axis say little."]}, "run_times": {"this_property": ["r²SCAN+rVV10 single point with electric field gradients (10 atoms, 144 k-points, spin-polarised): 38 s on 16 vCPUs (Intel Xeon).", "r²SCAN+rVV10 single point (10 atoms, 144 k-points, spin-polarised): 29 s on 16 vCPUs (Intel Xeon).", "Together these used 18 vCPU-minutes."]}}